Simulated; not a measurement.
{"formula": "MnPt2Al8", "space_group": "Immm", "property": "Bader charges", "method": {"name": "r²SCAN, with Bader's analysis of the density", "program": "our DFT code", "known_error": "In our tests on over 100 crystals, our DFT code's and VASP's mean charges of an element differed by 0.01 e in the median, and by about 0.3 e at most, in perchlorates, where our DFT code's match a calculation with all the electrons."}, "notes": ["Sites are numbered by element in the order of the structure's list, and are given only where an element's atoms differ by 0.05 e or more.", "A Bader charge is not an oxidation state: in a salt it's usually smaller, and in an alloy it also counts how the atoms share the space.", "Our own script averages the atoms' charges, and gives any maximum of the density on a bond between two like atoms of a non-metal or metalloid to those atoms.", "Electrons between the atoms, as in an electride, count as an atom's unless the density has a maximum there.", "The values leave out spin–orbit coupling.", "The remaining notes are on the crystal's structure and ground state.", "r²SCAN can give a metal moments that are too large, or that the real one lacks, and can choose the wrong order."], "caution": "The crystal's structure or ground state is in some doubt; see the notes after the results.", "values": {"mean_charges_e": {"Mn": -0.74, "Pt": -4.39, "Al": 1.19}, "charges_of_unlike_sites_e": {"Al1": 1.2, "Al2": 0.86, "Al3": 1.35}, "mean_basin_volumes_Å3": {"Mn": 17.0, "Pt": 35.4, "Al": 9.9}}, "structure": {"cell": {"a": 3.998, "b": 7.242, "c": 11.546}, "sites": [["Mn", "2a", 0, 0, 0], ["Pt", "4i", 0, 0, 0.3119], ["Al", "4h", 0, 0.2046, 0.5], ["Al", "4j", 0.5, 0, 0.1495], ["Al", "8l", 0, 0.2723, 0.158]], "relaxed_in": "r²SCAN", "starting_structure": "a calculated one from the Alexandria database"}, "ground_state": {"method": "r²SCAN", "program": "our DFT code", "energy_above_hull_meV_per_atom": 77, "magnetic_order": "antiferromagnetic"}, "notes_on_the_results": {"notes": ["The remaining notes are on the crystal's structure and ground state.", "In its magnetic order, a distortion strains the crystal by up to 0.3%, which is averaged out in the structure that is given."]}, "run_times": {"this_property": ["Our DFT code, r²SCAN single point with Bader charges (22 atoms, 288 k-points, spin-polarised): 90 s on 16 vCPUs (Intel Xeon)."]}}